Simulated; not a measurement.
{"formula": "PtS2", "space_group": "P-3m1", "property": "point defect", "of": {"defect": "Mn on Pt's site"}, "method": {"name": "r²SCAN+rVV10 supercell at one k-point, searched from several starting structures in PBEsol, corrected for its size, and set against HSE06's band edges", "program": "VASP 6.6.1, with our DFT code for the band edges and the permittivity, and pydefect 0.10.1 for the correction", "known_error": "Twenty-nine levels of Ti to Cu, nearly all in tetrahedral semiconductors, were 0.2 eV from measured ones on average, but both in gaps of over 3.5 eV were 0.8 too high; formation energies were 0.5 eV off for Schottky and Frenkel pairs, nearly all in halides, and a like calculation of neutral oxygen vacancies was 0.8 eV off."}, "notes": ["Charges from +3 to −3 were calculated, in a supercell of 54 atoms whose images lie 10.7 Å apart. There, at one mean-value k-point, away from Γ, VASP relaxed 35 defect structures with PBEsol, and then, with r²SCAN+rVV10, the best at each charge that the defect held. A relaxation stops, often at its first step in the second functional, once it is predicted to gain under 4 meV more in the first or 8 meV in the second, and that gain is counted. One that runs out of steps may have up to 50 meV left. The size correction (after Kumagai and Oba) uses a static permittivity of 9.9 to 19.4 by axis.", "Where Mn has a partly filled d or f shell, its levels are less sure, since r²SCAN misplaces such a shell. This method has missed carriers that trap themselves on low-spin Co in its oxides, so it may miss one on Pt here, and a level near a band edge may in truth be deeper.", "Only the nearest neighbours are listed, so longer bonds may be left out."], "caution": "Some of these results are doubtful; see the notes after them.", "values": {"host_band_gap_eV": 1.22, "stable_charges": [0, -1], "transition_levels": [{"charges": "0/-1", "above_valence_band_eV": 0.9, "below_conduction_band_eV": 0.32}], "formation_energy_with_fermi_level_at_valence_band_top_eV": {"0": 0.38, "-1": 1.28}, "formation_energy_with_fermi_level_in_mid_gap_eV": 0.38, "growth_for_these_energies": {"favours_the_defect": "most", "chemical_potentials_from_elements_at_0_K_eV": {"Mn": -2.01, "Pt": -0.94}, "in_equilibrium_with": ["solid MnS₂ (structure by analogy)"]}, "unpaired_electrons": {"0": 3, "-1": 4}, "capture_of_a_carrier": {"charge_before": -1, "captures": "hole", "zero_phonon_line_eV": 0.9, "relaxation_energy_eV": 0.14, "mean_phonon_energy_meV": 32, "huang_rhys_factor": null, "classical_barrier_to_nonradiative_capture_eV": null, "emission_peak_if_radiative_eV": 0.77, "emission_width_at_300_K_eV": 0.21}}, "structure": {"cell": {"a": 3.552, "c": 5.127}, "sites": [["Pt", "1a", 0, 0, 0], ["S", "2d", "1/3", "2/3", 0.2391]], "relaxed_in": "r²SCAN+rVV10", "starting_structure": "a measured one from the Crystallography Open Database"}, "ground_state": {"method": "r²SCAN+rVV10", "program": "our DFT code", "energy_above_hull_meV_per_atom": 0, "magnetic_order": "none"}, "notes_on_the_results": {"notes": ["Aligned by the mean electrostatic potential, HSE06's valence-band top lies 0.21 eV below r²SCAN+rVV10's, and its conduction-band bottom 0.23 eV above r²SCAN+rVV10's, whose gap is 0.77 eV with the supercell's settings. These values leave out spin–orbit coupling, which widens the ground state's gap by 0.05 eV. Unless it is said below, a deep level stays put while those edges move, so its depth changes by that edge's shift.", "At a charge of 0, with three unpaired electrons and 84% of the atoms' spin on one Mn, it has 6 S at 2.37 Å, where Pt had 6 S at 2.39 Å. At a charge of −1, with four unpaired electrons and 88% of the atoms' spin on one Mn, it has 6 S at 2.36 to 2.47 Å, where Pt had 6 S at 2.39 Å.", "At a charge of −1 the defect can capture a hole from the valence-band top, which frees 0.90 eV. The atoms then move, by 1.9 amu^½ Å in mass-weighted distance, and give 0.14 eV to phonons, so the emission peaks at 0.77 eV. By the forces that set off that motion, the phonons' mean energy is 32 meV. That makes the band 0.15 eV wide at half its height in the cold, and 0.21 eV at 300 K. The classical barrier to capture and the Huang–Rhys factor are too sensitive to the small forces that were left on the initial structure to be given. Any error in HSE06's gap passes into these energies. Stiff modes rule the phonons' mean energy, so a Huang–Rhys factor made from it would be a lower bound. This isn't the light of a transition within Mn's own d or f shells, which wasn't calculated. In our tests in GaN, this method's emission peaks were 0.15 to 0.9 eV too low.", "These numbers aren't settled, and are only for information. With the Fermi level at the valence-band top, the formation energy came out at 4.16 eV at a charge of +3 and 2.44 eV at +1.", "With the Fermi level at the valence-band top, the formation energy is 5.31 eV at a charge of −3. By these runs that charge is never stable, and in a larger cell the defect may not keep it.", "Elemental Mn is taken as antiferromagnetic, body-centred cubic δ-Mn. That came out below α-Mn, the real form at room temperature, in the collinear magnetic orders that we calculated.", "The remaining notes are on the crystal's structure and ground state.", "At its size, the gap in r²SCAN+rVV10 is typically 20 to 40% too narrow, by our tests, and can be under half the real one."]}, "run_times": {"this_property": ["Our DFT code, r²SCAN single point, 2 runs (3 atoms): 2 s (240 k-points) and 7 s (864 k-points) on 4 vCPUs (Intel Xeon).", "Our DFT code, r²SCAN single point with band energies, 4 runs (3 atoms): from 2 s (384 k-points, bands at 4 k-points) to 11 s (450 k-points, bands at 232 k-points) on 4 vCPUs, summing to 23 s.", "Our DFT code, HSE06 single point with band energies (3 atoms, 288 k-points, bands at 3 k-points): 16 s on 16 vCPUs (AMD EPYC).", "Our DFT code, HSE06 single point (3 atoms, 288 k-points): 7 s on 16 vCPUs (AMD EPYC).", "Our DFT code, r²SCAN DFPT Γ-point phonons, permittivity and Born charges with their ground state (3 atoms, 450 k-points, 576-point k-mesh for the field's response in a reduced basis): 79 s on 4 vCPUs (AMD EPYC).", "pydefect, finite-size charge corrections, 38 runs: 2 to 3 s each on 4 vCPUs, summing to 84 s.", "Its runs, timed or not, include those on the perfect crystal, and any on an element, but not those behind its hull of competing phases."]}}